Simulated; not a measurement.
{"property": "core-level binding energies and their shifts (XPS)", "surface": "bare Rh(111)", "species": "AlMe2Cl (chlorodimethylaluminium), after a reaction on the surface. It is split into CH3AlCl (bonded to the surface's Rh) and CH3 (bonded to the surface's Rh). Within the adsorbate 1 Al–C bond opened.", "structure_from": "r²SCAN+rVV10 in our DFT code relaxed it, after a search with a learned potential. That search was for the whole adsorbate and met this product on the way, so other products may lie lower, and the barrier to it wasn't calculated. In that functional it lies at -2.53 eV from the clean slab and the free adsorbate.", "series": ["Core levels of the products of the adsorption of the methylaluminium chlorides on bare Rh(111), changing the number of Cl", "Core levels of the products of the adsorption of compounds of Al on bare Rh(111), changing the ligands", "Core levels of the products of the adsorption of AlMe2Cl on the close-packed faces of bare metals, changing the metal"], "slab": "The slab was cut from the bulk crystal, with 4 atomic layers. The lowest 2 are held at the bulk's places. Here its cell has 64 Rh, Al, 2 C, 6 H and Cl in all, on 0.99 nm², which makes 1.01 of the added species per nm².", "definition": "A binding energy is the energy that takes one electron out of that atom's core shell, with the other electrons relaxed and the nuclei held, as in the main line of an X-ray photoelectron spectrum (XPS). It counts from the Fermi level. For a shift from a gas, the clean face's work function is added. A shift is this line less the other, so that a positive one is a higher binding energy. Its initial-state part is the change in the depth of the shell's Kohn–Sham level without a hole, and its final-state part is the rest, which is negative where the hole is better screened. Satellites, multiplets and vibrations are left out.", "method": "Plane-wave PAW DFT in VASP 6.6.1, in r²SCAN, RPBE and PBEsol, all on that one structure, with a cutoff of 450 eV, real-space projectors, Gaussian smearing of 0.15 eV, a Γ-centred 3×3 mesh, and the Coulomb kernel cut off across the vacuum. The PAW files are Rh, Al_GW, C, H and Cl_GW. Each energy is the difference of two self-consistent total energies, with and without the hole (ΔSCF). The hole is spherical and has no spin, and the rest of the core is frozen. The runs have no spin. The electron goes to the Fermi level. Our own classical correction, for a charge and its mirror image with the calculated dipole, takes out the repulsion of the hole's periodic images. Charges are Bader's, from critic2, and count the hole's own. They're only a rough guide to a shift, since a hole makes its atom's basin swell, and the border between two atoms of one element moves easily. So a species' gain of Bader electrons overstates what the hole draws from the slab, most of all where its atom is bonded to the surface. A bond here is a distance within about 0.4 Å of the sum of two covalent radii. For H that is 0.3 Å, so a line's fragment may be named without an H that bridges to the surface.", "scale": "The calculation gives only differences, so each functional is made to match one measured line of each element, which no shift depends on: Al 2p3/2 at 72.7 eV from the Fermi level in aluminium (as given by Preobrajenski et al., 2021); Cl 2p3/2 at 207.39 eV in HCl gas (as given by Beach, 1985); C 1s at 290.84 eV in CH4 gas (as given by Wang and Chong, 2025); Rh 3d5/2 at 307.2 eV from the Fermi level in rhodium (as given by the X-Ray Data Booklet).", "known_errors": "Our lab check was on faces of metals, clean and with atoms or small molecules. r²SCAN missed 19 measured shifts of the substrate's own top atoms by 0.07 eV on average, or 20% of their mean size (RPBE by 0.06 eV and PBEsol by 0.06 eV), and by 0.1 at most, and had the right sign in 15 of the 15 of 0.2 eV or more. It missed 34 binding energies by 0.20 eV on average, or 0.05% (RPBE by 0.26 eV and PBEsol by 0.27 eV), and by 0.7 at most. In a change of those from one species or surface to another it missed by 0.29 eV, or 23% of the changes' mean size. That met our own marks. It had no case like this one, with such a species on this sort of substrate, so these values' errors may be larger. The scale of Al is set in a metallic crystal, and carries over to other materials less well. On such scales r²SCAN's binding energies of gases were off from measurements by -0.1 to +0.1 eV for Sn, -1.2 to -0.3 eV for Ti, -1.1 to -0.3 eV for Cr, +0.3 to +0.4 eV for Fe and +0.2 to +0.9 eV for Co (at most 0.3%), and no other element was tested. A distance between such a line and another element's has that error too, and shifts between like compounds should be surer. On the molecules by which we chose the PAW files, r²SCAN's shifts differed on average from those of all-electron PySCF, whose whole core relaxes, by 0.15 eV for Al (6%; 6 molecules; 0.09 eV in the final-state part alone), 0.09 eV for Cl (3%; 7 molecules; 0.03 eV in the final-state part alone) and 0.05 eV for C (1%; 10 molecules; 0.03 eV in the final-state part alone). No all-electron calculation has tested the frozen core of Rh. In tests on Al, Cu or Ru, a line moved by 0.02 eV on average and 0.07 at most with the holes twice as far apart, at the same coverage (6 holes, in PBEsol); by 0.01 eV on average and 0.02 at most with a finer k-mesh (6 holes, in PBEsol); by 0.04 eV on average and 0.14 at most with a cutoff of 600 eV and exact projectors (6 holes, in r²SCAN). At the top of a tall species the holes' distance moved one by 0.11 eV. No thicker slab of a metal was tested. No shift of a surface species from a free molecule was checked against measurements, and such a one also has the error of the face's vacuum level. The lines are for this coverage, and include the field of the species in the other cells. In three PBEsol tests outside metals, a quarter of the coverage moved a line by 0.14 to 0.37 eV, or 14 to 27% of the species' change to the vacuum level. A line also depends on its structure: bonds 0.02 Å shorter moved one molecule's Hf 4f by 0.22 eV.", "substrate": {"about": "Its own lines are of a hole in a supercell of 64 atoms of the bulk crystal, at the slab's calculated lattice. The scales' crystals have lattices of their own, so even a pure metal's line can differ a little from the one that sets its scale.", "binding_energy_eV": {"Rh 3d5/2": {"r²SCAN": 307.22, "RPBE": 307.22, "PBEsol": 307.22}}, "clean_face's_work_function_eV": {"r²SCAN": 5.14, "RPBE": 4.97, "PBEsol": 5.29}, "work_function_with_the_species_in_r²SCAN_eV": 4.84}, "lines": [{"line": "Al 2p3/2", "atom": "Al1", "which_is": "Al in CH3AlCl, bonded to C and Cl, and to 3 Rh of the surface", "atoms_like_it_with_itself": 1, "bond_lengths_ang": {"C": [1.95], "Cl": [2.27], "surface Rh": [2.41, 2.5, 2.86]}, "height_over_the_clean_face's_outermost_heavy_atom_ang": 2.1, "binding_energy_eV": {"r²SCAN": 72.62, "RPBE": 72.65, "PBEsol": 72.6}, "shifts": [{"from": "free AlMe2Cl's Al bonded to 2 C and Cl", "eV": {"r²SCAN": -2.7, "RPBE": -2.71, "PBEsol": -2.48}, "initial-state_part_in_r²SCAN_eV": 0.44, "final-state_part_in_r²SCAN_eV": -3.14}], "in_r²SCAN": {"bader_charge_without_and_with_the_hole_e": [2.13, 1.53], "species'_gain_of_bader_electrons_with_the_hole": 1.36, "correction_for_the_hole's_images_already_included_eV": -0.01}}, {"line": "Cl 2p3/2", "atom": "Cl2", "which_is": "Cl in CH3AlCl, bonded to Al, and to Rh of the surface", "atoms_like_it_with_itself": 1, "bond_lengths_ang": {"Al": [2.27], "surface Rh": [2.45]}, "height_over_the_clean_face's_outermost_heavy_atom_ang": 2.5, "binding_energy_eV": {"r²SCAN": 198.52, "RPBE": 198.54, "PBEsol": 198.52}, "shifts": [{"from": "free AlMe2Cl's Cl bonded to Al", "eV": {"r²SCAN": -1.7, "RPBE": -1.78, "PBEsol": -1.56}, "initial-state_part_in_r²SCAN_eV": 1.31, "final-state_part_in_r²SCAN_eV": -3.01}], "in_r²SCAN": {"bader_charge_without_and_with_the_hole_e": [-0.69, -0.09], "species'_gain_of_bader_electrons_with_the_hole": 0.53, "correction_for_the_hole's_images_already_included_eV": -0.03}}, {"line": "C 1s", "atom": "C3", "which_is": "C in CH3, bonded to 3 H, and to 2 Rh of the surface", "atoms_like_it_with_itself": 1, "bond_lengths_ang": {"H": [1.09, 1.1, 1.17], "surface Rh": [2.12, 2.31]}, "height_over_the_clean_face's_outermost_heavy_atom_ang": 1.9, "binding_energy_eV": {"r²SCAN": 283.8, "RPBE": 283.86, "PBEsol": 283.9}, "shifts": [{"from": "free AlMe2Cl's C bonded to 3 H and Al", "eV": {"r²SCAN": -0.97, "RPBE": -1.05, "PBEsol": -0.81}, "initial-state_part_in_r²SCAN_eV": 2.35, "final-state_part_in_r²SCAN_eV": -3.32}], "in_r²SCAN": {"bader_charge_without_and_with_the_hole_e": [-0.34, -1.1], "species'_gain_of_bader_electrons_with_the_hole": 0.75, "correction_for_the_hole's_images_already_included_eV": -0.01}}, {"line": "C 1s", "atom": "C4", "which_is": "C in CH3AlCl, bonded to 3 H and Al", "atoms_like_it_with_itself": 1, "bond_lengths_ang": {"H": [1.09, 1.09, 1.09], "Al": [1.95]}, "height_over_the_clean_face's_outermost_heavy_atom_ang": 3.8, "binding_energy_eV": {"r²SCAN": 283.09, "RPBE": 283.19, "PBEsol": 283.14}, "shifts": [{"from": "free AlMe2Cl's C bonded to 3 H and Al", "eV": {"r²SCAN": -1.68, "RPBE": -1.73, "PBEsol": -1.57}, "initial-state_part_in_r²SCAN_eV": 0.3, "final-state_part_in_r²SCAN_eV": -1.98}], "in_r²SCAN": {"bader_charge_without_and_with_the_hole_e": [-0.73, -1.34], "species'_gain_of_bader_electrons_with_the_hole": 0.54, "correction_for_the_hole's_images_already_included_eV": -0.18}}, {"line": "Rh 3d5/2", "atom": "Rh5", "which_is": "surface Rh bonded to 9 Rh, and to C and Al of the species", "atoms_like_it_with_itself": 1, "bond_lengths_ang": {"Rh": "2.63 to 2.79", "species C": [2.12], "species Al": [2.5]}, "height_over_the_clean_face's_outermost_heavy_atom_ang": 0.2, "binding_energy_eV": {"r²SCAN": 307.17, "RPBE": 307.13, "PBEsol": 307.09}, "shifts": [{"from": "the substrate's own line", "eV": {"r²SCAN": -0.05, "RPBE": -0.09, "PBEsol": -0.13}, "initial-state_part_in_r²SCAN_eV": -0.32, "final-state_part_in_r²SCAN_eV": 0.27}], "in_r²SCAN": {"bader_charge_without_and_with_the_hole_e": [-0.27, -0.33], "correction_for_the_hole's_images_already_included_eV": 0.0}}, {"line": "Rh 3d5/2", "atom": "Rh6", "which_is": "surface Rh bonded to H and 9 Rh, and to C of the species", "atoms_like_it_with_itself": 1, "bond_lengths_ang": {"H": [1.83], "Rh": "2.63 to 2.74", "species C": [2.31]}, "height_over_the_clean_face's_outermost_heavy_atom_ang": 0.1, "binding_energy_eV": {"r²SCAN": 307.09, "RPBE": 307.06, "PBEsol": 307.06}, "shifts": [{"from": "the substrate's own line", "eV": {"r²SCAN": -0.13, "RPBE": -0.16, "PBEsol": -0.16}, "initial-state_part_in_r²SCAN_eV": -0.24, "final-state_part_in_r²SCAN_eV": 0.11}], "in_r²SCAN": {"bader_charge_without_and_with_the_hole_e": [0.03, -0.08], "correction_for_the_hole's_images_already_included_eV": 0.0}}, {"line": "Rh 3d5/2", "atom": "Rh7", "which_is": "surface Rh bonded to 9 Rh, and to Cl and Al of the species", "atoms_like_it_with_itself": 1, "bond_lengths_ang": {"Rh": "2.67 to 2.75", "species Cl": [2.45], "species Al": [2.86]}, "height_over_the_clean_face's_outermost_heavy_atom_ang": 0.1, "binding_energy_eV": {"r²SCAN": 307.01, "RPBE": 306.99, "PBEsol": 306.99}, "shifts": [{"from": "the substrate's own line", "eV": {"r²SCAN": -0.21, "RPBE": -0.23, "PBEsol": -0.23}, "initial-state_part_in_r²SCAN_eV": -0.31, "final-state_part_in_r²SCAN_eV": 0.1}], "in_r²SCAN": {"bader_charge_without_and_with_the_hole_e": [0.04, -0.07], "correction_for_the_hole's_images_already_included_eV": 0.0}}, {"line": "Rh 3d5/2", "atom": "Rh8", "which_is": "surface Rh bonded to 9 Rh, and to Al of the species", "atoms_like_it_with_itself": 1, "bond_lengths_ang": {"Rh": "2.63 to 2.79", "species Al": [2.41]}, "height_over_the_clean_face's_outermost_heavy_atom_ang": 0.0, "binding_energy_eV": {"r²SCAN": 306.88, "RPBE": 306.85, "PBEsol": 306.83}, "shifts": [{"from": "the substrate's own line", "eV": {"r²SCAN": -0.34, "RPBE": -0.37, "PBEsol": -0.39}, "initial-state_part_in_r²SCAN_eV": -0.53, "final-state_part_in_r²SCAN_eV": 0.19}], "in_r²SCAN": {"bader_charge_without_and_with_the_hole_e": [-0.54, -0.57], "correction_for_the_hole's_images_already_included_eV": 0.0}}], "agreement_of_the_functionals": {"shifts_whose_sign_they_agree_on": 7, "shifts_whose_sign_they_disagree_on": 0, "other_shifts_within_0.1_eV_of_zero_in_one_or_more": 1, "their_mean_span": "0.13 eV, or 13% of the shifts' mean size"}, "clean_face's_top_atoms'_binding_energies_in_r²SCAN_eV": ["Rh bonded to 9 Rh, 0.0 Å deep: 306.79", "Rh bonded to 12 Rh, 2.2 Å deep: 307.41"], "structure": {"about": "In Å, with z along the outward normal. The atoms with lines are numbered, and the rest of the species and the slab's nearest atoms follow.", "cell_ang": [[10.714, 0.0, 0.0], [-5.357, 9.279, 0.0], [0.0, 0.0, 21.0]], "atoms": ["Al1 0.00 0.00 0.00", "Cl2 -2.02 -0.94 0.46", "C3 -1.11 2.61 -0.17", "C4 0.90 0.41 1.68", "Rh5 -0.52 1.53 -1.90", "Rh6 -1.87 3.79 -2.02", "Rh7 -1.87 -0.87 -1.98", "Rh8 0.87 -0.88 -2.07", "H -1.80 2.03 0.45", "H -1.68 3.63 -0.21", "H -0.23 2.90 0.41", "H 1.77 1.04 1.51", "H 1.25 -0.51 2.16", "H 0.23 0.91 2.38", "Rh 2.17 -3.17 -2.07", "Rh 3.51 -0.86 -2.08", "Rh -0.51 -0.08 -4.18", "Rh -3.17 4.55 -4.20", "Rh 0.83 -2.41 -4.24", "Rh 2.17 -0.08 -4.24", "Rh 0.87 3.80 -2.09", "Rh -3.19 -3.18 -2.09", "Rh 2.18 1.46 -2.06", "Rh -4.55 -0.86 -2.08", "Rh -0.50 -3.19 -2.08", "Rh -4.55 3.79 -2.08", "Rh -1.83 -2.39 -4.21", "Rh -3.17 -0.09 -4.22", "Rh -0.50 6.12 -2.09", "Rh -3.24 1.46 -2.09", "Rh -1.84 2.22 -4.23", "Rh -0.51 4.55 -4.23", "Rh 0.82 2.22 -4.22"]}, "run_times": ["the ground state of a slab in VASP, in PBEsol and then RPBE and then r²SCAN (74 atoms): 1,872 s on 16 vCPUs (AMD EPYC).", "a core hole of a slab in VASP, in PBEsol and then RPBE and then r²SCAN, 8 runs (74 atoms): 1,765 to 2,577 s each on 16 vCPUs (AMD EPYC, Intel Xeon)."]}